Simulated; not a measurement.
{"formula": "Au4Ga", "space_group": "Cmmm", "property": "plasma frequency and Fermi velocity", "method": {"name": "r²SCAN", "program": "The DFT code and BoltzTraP2 26.3.1", "known_error": "In our tests on 28 metals, its plasma frequencies missed the measured ones by 13% in the median and were mostly too high, most of all in the magnets Fe and FeSn, at 1.7 and 2.6 times the measured."}, "notes": ["BoltzTraP2 interpolated the bands from 961 irreducible k-points. The sums over the Fermi surface are at 300 K, without spin–orbit coupling. The plasma frequency is Drude's, unscreened. All electrons are taken to have one mean free path λ, which isn't calculated. Correlations that make electrons heavier are left out."], "structure": {"cell": {"a": 3.955, "b": 11.735, "c": 3.969}, "sites": [["Au", "4i", 0, 0.3475, 0], ["Au", "4j", 0, 0.1476, 0.5], ["Ga", "2a", 0, 0, 0]], "relaxed_in": "r²SCAN", "starting_structure": "a calculated one from the Alexandria database"}, "values": {"plasma_frequency_eV": 7.43, "rms_fermi_velocity_1e5_m_per_s": 10.8, "resistivity_times_mean_free_path_1e-16_ohm_m2": 11.0, "lowest_plasma_frequency_eV": 7.1, "highest_plasma_frequency_eV": 7.64, "resistivity_times_mean_free_path_along_best_axis_1e-16_ohm_m2": 10.6, "resistivity_times_mean_free_path_along_worst_axis_1e-16_ohm_m2": 11.3}, "ground_state": {"method": "r²SCAN", "program": "dft", "energy_above_hull_meV_per_atom": 23, "magnetic_order": "none"}, "notes_on_the_results": {"notes": ["The plasma frequency is 7.64 eV along b, 7.53 along c and 7.10 along a, with a root mean square of 7.43. On their own k-mesh, these sums have 0.33 states per eV and atom at the Fermi level.", "The resistivity times λ is 10.6 × 10⁻¹⁶ Ω m² along c, 11.0 along a and 11.3 along b, with a harmonic mean of 11.0."]}, "run_times": {"this_property": ["r²SCAN single point with band energies, 4 runs (5 atoms, 480 k-points): from 32 s (bands at 149 k-points) to 42 s (bands at 320 k-points) on 4 vCPUs (Intel Xeon), summing to 2.5 min.", "r²SCAN single point with band energies (5 atoms, 480 k-points, bands at 961 k-points): 14 s on 16 vCPUs (Intel Xeon).", "BoltzTraP2, band interpolation and Boltzmann transport, 3 runs (5 atoms, 4 bands): from 7 s (149 irreducible k-points) to 10 s (961 irreducible k-points) on 4 vCPUs (Intel Xeon), summing to 24 s.", "Together these used 15 vCPU-minutes."]}}